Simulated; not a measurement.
{"material": "amorphous Mg₀.₈P₀.₂O₁.₃ on InAs", "family": "amorphous insulators on silicon, germanium and other cubic channels", "design": {"channel": "InAs", "host": "Mg", "guest": "P", "share": 0.2, "nitrogen": 0}, "what": "one periodic stack of amorphous Mg₀.₈P₀.₂O₁.₃ and InAs(001), with two interfaces", "formula": "In48Mg64As40O116P16", "method": "A stack is periodic, with two abrupt interfaces on InAs(001), and has no native oxide, interlayer, hydrogen or fixed charge. Both of the channel's faces end in In. The insulator has just enough extra anions to take the electrons of the faces' cut bonds. The insulator was melted and quenched between the faces by the learned potential PET-MAD, with every mass set to 25 u, under restraints that keep the channel whole, its back bonds free of anions, the anions apart and the film unpolarised. Then r²SCAN relaxed it for up to about eight steps at one k-point, with the channel's inner planes held, and lined up the two sides by the potentials at their atoms. The insulator's edges are medians over 6 cells of the glass alone, which PET-MAD quenched and r²SCAN relaxed. They are from PBE0 with 1/ε∞ of exact exchange, in one snapshot of PET-MAD's zero-point and 300 K vibrations. The channel's edges are HSE06's at r²SCAN's lattice, with the valence edge raised as spin–orbit coupling raises r²SCAN's. The code is our DFT code, but for the channel's lattice and spin–orbit shift and the glass's ε∞, which are VASP's.", "check_against_measurements": {"summary": "This method failed its check, against internal photoemission from one group on 12 channels and photoemission from seven groups on silicon. Between channels, a change in the insulator's conduction edge over the channel's valence edge was 0.68 eV off (root mean square), where 0.5 was allowed and predicting no change gives 0.70. A change of insulator was 0.69 eV off for electrons, against 0.64, and 0.87 for holes, against 0.92. Without silica, both were about twice as far off as predicting no change. Against internal photoemission, the conduction edges of insulators other than silica lay 0.5 eV too low on silicon, on average, and 0.5 eV too high on germanium. Barriers for holes were 0.7 eV too high on average, and Al₂O₃'s and HfO₂'s on silicon 0.9 to 2.3 eV too high. Nine of the alloy channels weren't compared, SiGe among them. The channel's gap, which the barrier for electrons subtracts, is unchecked, as are the density, the permittivity and the bonds.", "properties": {}}, "caveats": ["The potential feels no long-range field, and it sets where the ions near the interface end up, and so the interface's dipole. Melting eight pairs again in r²SCAN moved their mean barriers by up to 0.7 eV, and the standard errors leave that out.", "A stack has a gap if r²SCAN gives it over 0.3 eV at its one k-point. The others are averaged in, and the mean is unsound if they are the majority.", "By our own rule, a cell is partly crystallised if its cations' strongest Bragg peak is over half a perfect crystal's. Glassy ones have 0.15 to 0.4 of it, and some lie between.", "The hybrid's gaps of these glasses can miss those of real films by about 2 eV either way. Silica's is 9.9 eV against a measured 8.9 (Afanas'ev and Stesmans, 2000)."], "this_stack": {"electron_barrier_ev": 4.276, "hole_barrier_ev": 2.359, "r2scan_gap_at_one_k_point_ev": 1.336}, "mean_of_all_stacks": {"electron_barrier_ev": 3.631, "hole_barrier_ev": 3.005, "percent_with_a_gap": 100.0}, "partly_crystallised": false, "strongest_bragg_peak_of_the_cations": 0.228, "mean_atom_of_the_channel_faces": {"bonds_to_insulator_anions": 2.062, "bonds_to_insulator_cations": 0.562, "bonds_along_the_face": 0.0, "share_with_under_four_bonds": 0.0}, "largest_force_left_ev_angstrom": 0.049, "quench_ps": 14.7, "structure_from_learned_potential": {"lattice_angstrom": [[12.219, 0.0, 0.0], [0.0, 12.219, 0.0], [0.0, 0.0, 33.685]], "sites_fractional": [["In", 0.0071, 0.9748, 0.4573], ["In", 0.2657, 0.275, 0.4358], ["In", 0.9914, 0.4819, 0.4502], ["In", 0.2812, 0.7907, 0.4598], ["In", 0.5171, 0.9934, 0.4487], ["In", 0.7693, 0.2723, 0.4509], ["In", 0.5257, 0.5253, 0.443], ["In", 0.7482, 0.7278, 0.4595], ["As", 0.1207, 0.3869, 0.3992], ["As", 0.39, 0.1267, 0.4054], ["As", 0.1368, 0.8736, 0.4078], ["As", 0.3745, 0.6427, 0.4098], ["As", 0.6347, 0.3769, 0.4041], ["As", 0.8817, 0.1168, 0.4142], ["As", 0.6446, 0.8671, 0.4092], ["As", 0.8812, 0.6287, 0.4095], ["In", 0.9963, 0.2446, 0.3624], ["In", 0.2535, 0.0041, 0.3622], ["In", 0.0054, 0.7533, 0.3629], ["In", 0.2588, 0.5138, 0.3616], ["In", 0.5055, 0.2541, 0.36], ["In", 0.7564, 0.0027, 0.3635], ["In", 0.5049, 0.7556, 0.3628], ["In", 0.7587, 0.5083, 0.3611], ["As", 0.125, 0.125, 0.3174], ["As", 0.375, 0.375, 0.3174], ["As", 0.125, 0.625, 0.3174], ["As", 0.375, 0.875, 0.3174], ["As", 0.625, 0.125, 0.3174], ["As", 0.875, 0.375, 0.3174], ["As", 0.625, 0.625, 0.3174], ["As", 0.875, 0.875, 0.3174], ["In", 0.0, 0.0, 0.2721], ["In", 0.25, 0.25, 0.2721], ["In", 0.0, 0.5, 0.2721], ["In", 0.25, 0.75, 0.2721], ["In", 0.5, 0.0, 0.2721], ["In", 0.75, 0.25, 0.2721], ["In", 0.5, 0.5, 0.2721], ["In", 0.75, 0.75, 0.2721], ["As", 0.125, 0.375, 0.2267], ["As", 0.375, 0.125, 0.2267], ["As", 0.125, 0.875, 0.2267], ["As", 0.375, 0.625, 0.2267], ["As", 0.625, 0.375, 0.2267], ["As", 0.875, 0.125, 0.2267], ["As", 0.625, 0.875, 0.2267], ["As", 0.875, 0.625, 0.2267], ["In", 0.0, 0.25, 0.1814], ["In", 0.25, 0.0, 0.1814], ["In", 0.0, 0.75, 0.1814], ["In", 0.25, 0.5, 0.1814], ["In", 0.5, 0.25, 0.1814], ["In", 0.75, 0.0, 0.1814], ["In", 0.5, 0.75, 0.1814], ["In", 0.75, 0.5, 0.1814], ["As", 0.125, 0.125, 0.136], ["As", 0.375, 0.375, 0.136], ["As", 0.125, 0.625, 0.136], ["As", 0.375, 0.875, 0.136], ["As", 0.625, 0.125, 0.136], ["As", 0.875, 0.375, 0.136], ["As", 0.625, 0.625, 0.136], ["As", 0.875, 0.875, 0.136], ["In", 0.0025, 0.9966, 0.092], ["In", 0.249, 0.2537, 0.0913], ["In", 0.0024, 0.4959, 0.0922], ["In", 0.2546, 0.7525, 0.0906], ["In", 0.4948, 0.9994, 0.0902], ["In", 0.7536, 0.2508, 0.0905], ["In", 0.5044, 0.4961, 0.0898], ["In", 0.7505, 0.7497, 0.0911], ["As", 0.1123, 0.3644, 0.0451], ["As", 0.3741, 0.1312, 0.0461], ["As", 0.1386, 0.8892, 0.0447], ["As", 0.3786, 0.6248, 0.0443], ["As", 0.6404, 0.3837, 0.0428], ["As", 0.8795, 0.1211, 0.0478], ["As", 0.612, 0.8604, 0.0441], ["As", 0.886, 0.6295, 0.0478], ["In", 0.978, 0.2453, 0.9934], ["In", 0.2183, 0.0535, 0.9992], ["In", 0.0314, 0.7416, 0.0065], ["In", 0.2317, 0.5057, 0.0076], ["In", 0.5249, 0.2347, 0.0049], ["In", 0.732, 0.0059, 0.0106], ["In", 0.5145, 0.7221, 0.9929], ["In", 0.7507, 0.531, 0.9991], ["Mg", 0.944, 0.6955, 0.6232], ["O", 0.7565, 0.7168, 0.7331], ["O", 0.6213, 0.9789, 0.8665], ["Mg", 0.7839, 0.1175, 0.7719], ["O", 0.0635, 0.2246, 0.8747], ["O", 0.5983, 0.6297, 0.8033], ["O", 0.3535, 0.5665, 0.5148], ["Mg", 0.0172, 0.5283, 0.9443], ["O", 0.0186, 0.5598, 0.505], ["O", 0.2677, 0.3425, 0.7538], ["O", 0.3425, 0.5642, 0.6021], ["O", 0.5561, 0.8745, 0.7888], ["O", 0.1185, 0.1809, 0.551], ["Mg", 0.8018, 0.8632, 0.6087], ["Mg", 0.9487, 0.3026, 0.8378], ["Mg", 0.2247, 0.3712, 0.8104], ["O", 0.6322, 0.1202, 0.9823], ["Mg", 0.7649, 0.2142, 0.6949], ["O", 0.2404, 0.6395, 0.8788], ["O", 0.9469, 0.8615, 0.7286], ["O", 0.2165, 0.7771, 0.5153], ["Mg", 0.4135, 0.9985, 0.5241], ["Mg", 0.3342, 0.6045, 0.8295], ["O", 0.4008, 0.9278, 0.8958], ["O", 0.5023, 0.1438, 0.8528], ["O", 0.3891, 0.9111, 0.476], ["O", 0.3924, 0.489, 0.7272], ["P", 0.8974, 0.4356, 0.6733], ["O", 0.7243, 0.2719, 0.5114], ["O", 0.0444, 0.7107, 0.8675], ["O", 0.1525, 0.5338, 0.5604], ["O", 0.4936, 0.4265, 0.4974], ["O", 0.5531, 0.0555, 0.5033], ["O", 0.3219, 0.9327, 0.658], ["O", 0.7552, 0.9064, 0.663], ["P", 0.8247, 0.1386, 0.604], ["P", 0.3667, 0.3898, 0.9402], ["Mg", 0.4041, 0.0685, 0.6597], ["O", 0.6087, 0.4949, 0.7326], ["P", 0.1837, 0.1443, 0.5147], ["Mg", 0.1697, 0.725, 0.781], ["O", 0.5872, 0.7643, 0.862], ["O", 0.7822, 0.7052, 0.63], ["O", 0.0116, 0.6654, 0.7688], ["Mg", 0.6423, 0.1446, 0.5368], ["P", 0.5865, 0.6446, 0.8488], ["O", 0.4112, 0.9096, 0.7296], ["Mg", 0.9224, 0.762, 0.5382], ["Mg", 0.1212, 0.3094, 0.667], ["Mg", 0.739, 0.4498, 0.8382], ["P", 0.1415, 0.1553, 0.849], ["Mg", 0.6106, 0.3779, 0.5336], ["O", 0.46, 0.4008, 0.9113], ["Mg", 0.2519, 0.1932, 0.7295], ["O", 0.8366, 0.2535, 0.9594], ["Mg", 0.1037, 0.601, 0.6951], ["O", 0.4324, 0.3618, 0.6107], ["Mg", 0.2618, 0.9357, 0.7111], ["Mg", 0.125, 0.8988, 0.5326], ["O", 0.2755, 0.3186, 0.9237], ["P", 0.276, 0.4411, 0.7253], ["Mg", 0.4964, 0.5063, 0.6041], ["O", 0.7903, 0.8044, 0.9126], ["O", 0.6835, 0.2393, 0.7456], ["P", 0.8756, 0.8819, 0.9335], ["Mg", 0.4564, 0.7782, 0.7611], ["Mg", 0.5349, 0.1989, 0.7092], ["O", 0.5549, 0.0548, 0.6797], ["O", 0.1777, 0.6021, 0.6448], ["O", 0.6438, 0.6383, 0.9677], ["Mg", 0.9974, 0.1216, 0.6823], ["O", 0.222, 0.8351, 0.9184], ["Mg", 0.0222, 0.2291, 0.7657], ["Mg", 0.3371, 0.2882, 0.6468], ["O", 0.8141, 0.8121, 0.8186], ["O", 0.9854, 0.3765, 0.649], ["O", 0.899, 0.3608, 0.4744], ["O", 0.9552, 0.8284, 0.5914], ["O", 0.1691, 0.9692, 0.5822], ["P", 0.3683, 0.4468, 0.5042], ["O", 0.537, 0.8403, 0.6335], ["O", 0.5828, 0.5428, 0.6499], ["Mg", 0.0355, 0.2717, 0.5938], ["O", 0.1081, 0.8535, 0.815], ["Mg", 0.2006, 0.1256, 0.6007], ["Mg", 0.7114, 0.5706, 0.616], ["Mg", 0.8687, 0.3742, 0.9249], ["O", 0.6523, 0.9132, 0.5825], ["P", 0.0414, 0.8458, 0.6995], ["O", 0.8698, 0.0237, 0.5961], ["O", 0.4967, 0.1283, 0.7601], ["O", 0.3062, 0.128, 0.5272], ["O", 0.8229, 0.4929, 0.7875], ["Mg", 0.258, 0.431, 0.5874], ["Mg", 0.5689, 0.9859, 0.739], ["Mg", 0.4773, 0.419, 0.8559], ["O", 0.6847, 0.5858, 0.8696], ["O", 0.1773, 0.0475, 0.8697], ["O", 0.7995, 0.4671, 0.6473], ["O", 0.1932, 0.3078, 0.6141], ["Mg", 0.644, 0.646, 0.5335], ["O", 0.6851, 0.1283, 0.8209], ["O", 0.1891, 0.5281, 0.7352], ["O", 0.6232, 0.6212, 0.4766], ["Mg", 0.4375, 0.8265, 0.679], ["O", 0.3657, 0.4507, 0.816], ["O", 0.1507, 0.8204, 0.7205], ["Mg", 0.9652, 0.7753, 0.8134], ["Mg", 0.1894, 0.9827, 0.8018], ["O", 0.7781, 0.7288, 0.5193], ["O", 0.7233, 0.9764, 0.7508], ["O", 0.3273, 0.9684, 0.9624], ["O", 0.3157, 0.5071, 0.951], ["O", 0.9632, 0.9164, 0.9043], ["Mg", 0.6407, 0.9916, 0.6392], ["O", 0.634, 0.5102, 0.5672], ["P", 0.6223, 0.1042, 0.8595], ["O", 0.9191, 0.8173, 0.9691], ["Mg", 0.7462, 0.6457, 0.9215], ["Mg", 0.2618, 0.6641, 0.9353], ["Mg", 0.9999, 0.5123, 0.7902], ["Mg", 0.9068, 0.6912, 0.7273], ["Mg", 0.3872, 0.0233, 0.7711], ["O", 0.3915, 0.7717, 0.948], ["O", 0.6746, 0.1659, 0.8933], ["Mg", 0.3919, 0.2421, 0.5653], ["O", 0.0627, 0.3647, 0.7999], ["O", 0.8474, 0.5329, 0.9461], ["O", 0.5496, 0.7339, 0.5682], ["O", 0.9857, 0.8728, 0.5036], ["Mg", 0.2602, 0.6577, 0.548], ["O", 0.36, 0.144, 0.6107], ["O", 0.8792, 0.2395, 0.7906], ["O", 0.5928, 0.3822, 0.816], ["O", 0.2638, 0.743, 0.6007], ["Mg", 0.7082, 0.5883, 0.7622], ["Mg", 0.6874, 0.7588, 0.6806], ["O", 0.088, 0.1235, 0.8092], ["O", 0.0629, 0.1387, 0.63], ["Mg", 0.8266, 0.9628, 0.71], ["O", 0.0226, 0.3711, 0.9508], ["O", 0.8441, 0.1731, 0.6466], ["Mg", 0.8737, 0.3199, 0.5292], ["O", 0.963, 0.6091, 0.5727], ["O", 0.3724, 0.198, 0.6916], ["O", 0.1689, 0.2308, 0.4828], ["P", 0.0309, 0.5256, 0.5488], ["Mg", 0.296, 0.8988, 0.6039], ["Mg", 0.4988, 0.5881, 0.6971], ["P", 0.5459, 0.8457, 0.5877], ["O", 0.0477, 0.9443, 0.6715], ["O", 0.0759, 0.5194, 0.8909], ["O", 0.2379, 0.0466, 0.7506], ["O", 0.8466, 0.363, 0.7061], ["O", 0.9504, 0.5387, 0.6925], ["Mg", 0.7251, 0.856, 0.8619], ["O", 0.8785, 0.111, 0.7199], ["O", 0.8799, 0.2227, 0.5758], ["O", 0.3294, 0.7095, 0.7868], ["Mg", 0.1055, 0.8739, 0.8765], ["O", 0.4787, 0.591, 0.8609], ["P", 0.336, 0.8805, 0.9305], ["O", 0.4428, 0.9109, 0.5728], ["Mg", 0.1284, 0.2705, 0.9276], ["O", 0.1406, 0.5741, 0.8219], ["O", 0.4072, 0.3452, 0.9806], ["O", 0.3252, 0.3716, 0.5372], ["O", 0.8097, 0.9835, 0.9499], ["O", 0.5467, 0.2515, 0.5586], ["O", 0.3167, 0.4208, 0.4638], ["Mg", 0.4978, 0.4665, 0.7758], ["O", 0.3469, 0.973, 0.8215], ["O", 0.6266, 0.281, 0.6681], ["P", 0.1215, 0.6108, 0.8655], ["Mg", 0.7444, 0.1407, 0.9412], ["Mg", 0.7105, 0.8339, 0.7757], ["O", 0.0968, 0.2192, 0.7132], ["O", 0.5404, 0.7365, 0.71], ["O", 0.8482, 0.3824, 0.8697], ["Mg", 0.6573, 0.4302, 0.6828], ["Mg", 0.0251, 0.9737, 0.6103], ["O", 0.2498, 0.2188, 0.8412], ["O", 0.9913, 0.4071, 0.5564], ["O", 0.6984, 0.1338, 0.5964], ["Mg", 0.4868, 0.8961, 0.8413], ["O", 0.1273, 0.6254, 0.973], ["O", 0.1144, 0.1555, 0.9696], ["Mg", 0.5826, 0.2262, 0.7936], ["P", 0.2859, 0.6491, 0.6305], ["O", 0.3631, 0.6793, 0.6641], ["O", 0.2521, 0.398, 0.683], ["Mg", 0.792, 0.3496, 0.7631], ["Mg", 0.5679, 0.2613, 0.6158], ["O", 0.1417, 0.0338, 0.4977], ["Mg", 0.3532, 0.0788, 0.8634], ["O", 0.0116, 0.736, 0.6774]]}, "structure_after_r2scan": {"lattice_angstrom": [[12.219, 0.0, 0.0], [0.0, 12.219, 0.0], [0.0, 0.0, 33.685]], "sites_fractional": [["In", 0.9963, 0.9652, 0.4586], ["In", 0.2555, 0.2699, 0.4374], ["In", 0.9834, 0.472, 0.4522], ["In", 0.2704, 0.7798, 0.4616], ["In", 0.5073, 0.983, 0.4502], ["In", 0.7585, 0.2662, 0.4516], ["In", 0.5132, 0.5144, 0.4438], ["In", 0.7373, 0.7166, 0.4612], ["As", 0.1129, 0.3822, 0.3996], ["As", 0.3847, 0.1237, 0.4075], ["As", 0.1312, 0.87, 0.4087], ["As", 0.3672, 0.6365, 0.4103], ["As", 0.6286, 0.3734, 0.404], ["As", 0.8746, 0.1108, 0.4152], ["As", 0.6394, 0.861, 0.4102], ["As", 0.877, 0.6237, 0.4112], ["In", 0.9904, 0.2385, 0.3631], ["In", 0.2501, 0.0011, 0.3634], ["In", 0.0013, 0.7493, 0.3639], ["In", 0.2534, 0.508, 0.3621], ["In", 0.4999, 0.2486, 0.3608], ["In", 0.7507, 0.9977, 0.3642], ["In", 0.5, 0.7509, 0.3638], ["In", 0.7558, 0.5054, 0.3622], ["As", 0.125, 0.125, 0.3174], ["As", 0.375, 0.375, 0.3174], ["As", 0.125, 0.625, 0.3174], ["As", 0.375, 0.875, 0.3174], ["As", 0.625, 0.125, 0.3174], ["As", 0.875, 0.375, 0.3174], ["As", 0.625, 0.625, 0.3174], ["As", 0.875, 0.875, 0.3174], ["In", 0.0, 0.0, 0.2721], ["In", 0.25, 0.25, 0.2721], ["In", 0.0, 0.5, 0.2721], ["In", 0.25, 0.75, 0.2721], ["In", 0.5, 0.0, 0.2721], ["In", 0.75, 0.25, 0.2721], ["In", 0.5, 0.5, 0.2721], ["In", 0.75, 0.75, 0.2721], ["As", 0.125, 0.375, 0.2267], ["As", 0.375, 0.125, 0.2267], ["As", 0.125, 0.875, 0.2267], ["As", 0.375, 0.625, 0.2267], ["As", 0.625, 0.375, 0.2267], ["As", 0.875, 0.125, 0.2267], ["As", 0.625, 0.875, 0.2267], ["As", 0.875, 0.625, 0.2267], ["In", 0.0, 0.25, 0.1814], ["In", 0.25, 0.0, 0.1814], ["In", 0.0, 0.75, 0.1814], ["In", 0.25, 0.5, 0.1814], ["In", 0.5, 0.25, 0.1814], ["In", 0.75, 0.0, 0.1814], ["In", 0.5, 0.75, 0.1814], ["In", 0.75, 0.5, 0.1814], ["As", 0.125, 0.125, 0.136], ["As", 0.375, 0.375, 0.136], ["As", 0.125, 0.625, 0.136], ["As", 0.375, 0.875, 0.136], ["As", 0.625, 0.125, 0.136], ["As", 0.875, 0.375, 0.136], ["As", 0.625, 0.625, 0.136], ["As", 0.875, 0.875, 0.136], ["In", 0.0018, 0.9964, 0.0914], ["In", 0.2473, 0.2549, 0.0906], ["In", 0.0027, 0.4951, 0.0915], ["In", 0.2524, 0.7535, 0.0896], ["In", 0.4945, 0.9982, 0.0897], ["In", 0.7513, 0.252, 0.09], ["In", 0.5018, 0.4973, 0.0894], ["In", 0.7495, 0.7503, 0.0905], ["As", 0.1061, 0.3586, 0.0445], ["As", 0.3674, 0.1257, 0.0462], ["As", 0.133, 0.8866, 0.0431], ["As", 0.3725, 0.6223, 0.0438], ["As", 0.6341, 0.3817, 0.0422], ["As", 0.8729, 0.1174, 0.0478], ["As", 0.6054, 0.8548, 0.0439], ["As", 0.8822, 0.6271, 0.0476], ["In", 0.9665, 0.2369, 0.9916], ["In", 0.2109, 0.0518, 0.9978], ["In", 0.0222, 0.7403, 0.0041], ["In", 0.2229, 0.5027, 0.0075], ["In", 0.5146, 0.2327, 0.005], ["In", 0.7235, 0.0019, 0.0108], ["In", 0.5045, 0.719, 0.9911], ["In", 0.7438, 0.5301, 0.9992], ["Mg", 0.9252, 0.6809, 0.625], ["O", 0.7408, 0.7095, 0.7333], ["O", 0.6019, 0.967, 0.8656], ["Mg", 0.7634, 0.1138, 0.7723], ["O", 0.0453, 0.2143, 0.8747], ["O", 0.5744, 0.6117, 0.8043], ["O", 0.3434, 0.5559, 0.519], ["Mg", 0.0049, 0.5237, 0.9435], ["O", 0.0049, 0.5501, 0.5068], ["O", 0.2585, 0.3295, 0.754], ["O", 0.3169, 0.548, 0.608], ["O", 0.5386, 0.8627, 0.7881], ["O", 0.1123, 0.174, 0.5511], ["Mg", 0.7842, 0.851, 0.6097], ["Mg", 0.9332, 0.2971, 0.8368], ["Mg", 0.21, 0.3529, 0.8099], ["O", 0.6214, 0.1162, 0.984], ["Mg", 0.7454, 0.2056, 0.695], ["O", 0.2276, 0.6169, 0.8783], ["O", 0.9345, 0.8635, 0.7354], ["O", 0.205, 0.7653, 0.517], ["Mg", 0.4009, 0.9843, 0.5254], ["Mg", 0.326, 0.5901, 0.8322], ["O", 0.3838, 0.9208, 0.8945], ["O", 0.4807, 0.1309, 0.852], ["O", 0.3799, 0.8986, 0.4767], ["O", 0.3818, 0.4826, 0.7313], ["P", 0.8737, 0.4234, 0.6705], ["O", 0.7101, 0.2627, 0.5115], ["O", 0.0389, 0.6976, 0.8854], ["O", 0.1366, 0.5208, 0.5625], ["O", 0.4768, 0.4139, 0.4967], ["O", 0.541, 0.0413, 0.5052], ["O", 0.3024, 0.9211, 0.6578], ["O", 0.7404, 0.8991, 0.6641], ["P", 0.8064, 0.1243, 0.6042], ["P", 0.3557, 0.3835, 0.9412], ["Mg", 0.385, 0.0559, 0.6586], ["O", 0.5989, 0.4832, 0.7337], ["P", 0.1717, 0.1324, 0.5144], ["Mg", 0.1529, 0.7074, 0.7876], ["O", 0.5704, 0.7525, 0.8612], ["O", 0.762, 0.6938, 0.6317], ["O", 0.0007, 0.6508, 0.7587], ["Mg", 0.6286, 0.1345, 0.5375], ["P", 0.5697, 0.6315, 0.8498], ["O", 0.3865, 0.8972, 0.7303], ["Mg", 0.9064, 0.7487, 0.5396], ["Mg", 0.1057, 0.331, 0.6704], ["Mg", 0.7252, 0.4397, 0.8384], ["P", 0.1179, 0.1416, 0.8481], ["Mg", 0.5934, 0.3668, 0.5339], ["O", 0.4539, 0.3891, 0.9142], ["Mg", 0.2283, 0.1835, 0.7281], ["O", 0.8234, 0.2439, 0.9587], ["Mg", 0.0919, 0.617, 0.7056], ["O", 0.4112, 0.3477, 0.6099], ["Mg", 0.2385, 0.9244, 0.7101], ["Mg", 0.109, 0.8847, 0.5333], ["O", 0.2637, 0.3168, 0.9231], ["P", 0.2669, 0.4321, 0.7273], ["Mg", 0.4731, 0.4937, 0.6054], ["O", 0.7732, 0.7986, 0.9117], ["O", 0.6611, 0.2293, 0.7452], ["P", 0.857, 0.8748, 0.9337], ["Mg", 0.434, 0.7679, 0.7619], ["Mg", 0.5134, 0.1863, 0.7091], ["O", 0.5343, 0.0415, 0.6798], ["O", 0.152, 0.5986, 0.6516], ["O", 0.6358, 0.6351, 0.9682], ["Mg", 0.9805, 0.1214, 0.6803], ["O", 0.2089, 0.8259, 0.9188], ["Mg", 0.9928, 0.219, 0.7625], ["Mg", 0.3165, 0.2743, 0.6468], ["O", 0.797, 0.8092, 0.8153], ["O", 0.9606, 0.3577, 0.6481], ["O", 0.8867, 0.3534, 0.4757], ["O", 0.9367, 0.8141, 0.5926], ["O", 0.1508, 0.9532, 0.5827], ["P", 0.3529, 0.4379, 0.5055], ["O", 0.5202, 0.8243, 0.6352], ["O", 0.5605, 0.5299, 0.6509], ["Mg", 0.0183, 0.2588, 0.5968], ["O", 0.0819, 0.8372, 0.8152], ["Mg", 0.1808, 0.1083, 0.6013], ["Mg", 0.6871, 0.5618, 0.6165], ["Mg", 0.8557, 0.3674, 0.925], ["O", 0.6334, 0.901, 0.584], ["P", 0.0155, 0.8391, 0.7016], ["O", 0.8486, 0.0096, 0.5947], ["O", 0.4754, 0.1158, 0.7602], ["O", 0.295, 0.1149, 0.5247], ["O", 0.8063, 0.4895, 0.7873], ["Mg", 0.2417, 0.4149, 0.5883], ["Mg", 0.5478, 0.9757, 0.7392], ["Mg", 0.4624, 0.4025, 0.8576], ["O", 0.6718, 0.5766, 0.8694], ["O", 0.1527, 0.0321, 0.8679], ["O", 0.7766, 0.4522, 0.6439], ["O", 0.1706, 0.3002, 0.6178], ["Mg", 0.6249, 0.6343, 0.5342], ["O", 0.6654, 0.1186, 0.8214], ["O", 0.1769, 0.5148, 0.7376], ["O", 0.6106, 0.6113, 0.4768], ["Mg", 0.4174, 0.8151, 0.68], ["O", 0.3488, 0.4363, 0.8187], ["O", 0.1296, 0.8057, 0.7174], ["Mg", 0.9388, 0.7946, 0.7922], ["Mg", 0.1648, 0.969, 0.8016], ["O", 0.7616, 0.7161, 0.521], ["O", 0.7047, 0.9727, 0.7493], ["O", 0.3161, 0.9613, 0.962], ["O", 0.3088, 0.5024, 0.9518], ["O", 0.9456, 0.9128, 0.9058], ["Mg", 0.6258, 0.984, 0.6398], ["O", 0.6119, 0.4987, 0.5677], ["P", 0.6006, 0.0923, 0.8593], ["O", 0.8984, 0.8095, 0.9698], ["Mg", 0.735, 0.6387, 0.9205], ["Mg", 0.2489, 0.6586, 0.9338], ["Mg", 0.9816, 0.5058, 0.7899], ["Mg", 0.8798, 0.6556, 0.7207], ["Mg", 0.3613, 0.0148, 0.7696], ["O", 0.3803, 0.7661, 0.9474], ["O", 0.6488, 0.1532, 0.894], ["Mg", 0.3753, 0.2281, 0.5645], ["O", 0.0475, 0.3578, 0.7993], ["O", 0.8359, 0.5273, 0.9461], ["O", 0.5326, 0.7207, 0.5697], ["O", 0.9708, 0.8577, 0.5035], ["Mg", 0.2434, 0.6451, 0.5509], ["O", 0.3392, 0.1315, 0.6097], ["O", 0.8546, 0.2406, 0.7906], ["O", 0.5782, 0.3699, 0.8173], ["O", 0.2418, 0.7277, 0.6036], ["Mg", 0.689, 0.584, 0.7635], ["Mg", 0.6683, 0.7533, 0.6809], ["O", 0.0609, 0.113, 0.8088], ["O", 0.04, 0.1177, 0.6272], ["Mg", 0.8143, 0.9622, 0.7101], ["O", 0.0089, 0.3657, 0.9521], ["O", 0.8236, 0.1532, 0.6477], ["Mg", 0.8589, 0.3093, 0.5307], ["O", 0.9468, 0.5965, 0.5742], ["O", 0.351, 0.1828, 0.6913], ["O", 0.1535, 0.2146, 0.481], ["P", 0.0152, 0.5134, 0.5506], ["Mg", 0.2765, 0.8824, 0.6044], ["Mg", 0.4815, 0.5794, 0.6981], ["P", 0.5283, 0.832, 0.5895], ["O", 0.0174, 0.9377, 0.6737], ["O", 0.064, 0.4961, 0.8907], ["O", 0.2107, 0.0361, 0.7497], ["O", 0.821, 0.3568, 0.7048], ["O", 0.9294, 0.5273, 0.6876], ["Mg", 0.7083, 0.8461, 0.8596], ["O", 0.8681, 0.1111, 0.7221], ["O", 0.8621, 0.2105, 0.577], ["O", 0.3125, 0.6963, 0.7905], ["Mg", 0.0793, 0.8576, 0.877], ["O", 0.4653, 0.5764, 0.8645], ["P", 0.3223, 0.8735, 0.9298], ["O", 0.4245, 0.8962, 0.5745], ["Mg", 0.1152, 0.2709, 0.9254], ["O", 0.0971, 0.5852, 0.8243], ["O", 0.3893, 0.3367, 0.9823], ["O", 0.3088, 0.3589, 0.537], ["O", 0.7909, 0.9758, 0.9506], ["O", 0.5301, 0.2398, 0.5584], ["O", 0.2965, 0.4194, 0.4654], ["Mg", 0.4874, 0.4593, 0.7779], ["O", 0.3244, 0.9591, 0.8198], ["O", 0.6056, 0.2687, 0.668], ["P", 0.1027, 0.5993, 0.8698], ["Mg", 0.7282, 0.1333, 0.9402], ["Mg", 0.6912, 0.8291, 0.7734], ["O", 0.078, 0.222, 0.7111], ["O", 0.5231, 0.7273, 0.7115], ["O", 0.8336, 0.3736, 0.8701], ["Mg", 0.637, 0.4176, 0.6829], ["Mg", 0.005, 0.9597, 0.6108], ["O", 0.2284, 0.202, 0.8401], ["O", 0.9751, 0.395, 0.5575], ["O", 0.6797, 0.123, 0.5969], ["Mg", 0.4675, 0.8852, 0.8399], ["O", 0.1177, 0.6189, 0.9732], ["O", 0.1067, 0.1535, 0.9685], ["Mg", 0.5611, 0.2145, 0.7935], ["P", 0.2614, 0.6365, 0.6349], ["O", 0.3414, 0.6691, 0.6676], ["O", 0.2495, 0.3942, 0.684], ["Mg", 0.7633, 0.3476, 0.7622], ["Mg", 0.5498, 0.2502, 0.6156], ["O", 0.1257, 0.021, 0.4994], ["Mg", 0.3309, 0.0657, 0.8613], ["O", 0.9746, 0.7339, 0.6797]]}, "definitions": "The barrier for holes is the channel's valence edge less the insulator's, and that for electrons is the insulator's conduction edge less the channel's. By our own rule, the glass's valence edge passes over one filled level for every 20 anions, which in oxides usually puts it 0.2 to 0.7 eV under the highest, and with nitrogen can put it further. Its conduction edge passes over up to as many empty levels that are spread over fewer than ten atoms.", "run_times": ["r²SCAN and HSE06 on the channel's crystal in our DFT code (8 atoms): 52 s on 16 vCPUs (AMD EPYC).", "melt, quench and vibrations of the glass with PET-MAD, 6 runs (115 atoms): 2,788 to 2,899 s each on 4 vCPUs (AMD EPYC).", "r²SCAN relaxation of the glass in our DFT code, 6 runs (115 atoms): 151 to 711 s each on 16 vCPUs (AMD EPYC, Intel Xeon).", "levels of the glass in our DFT code, once with HSE06 and twice with dielectric-dependent PBE0, 6 runs (115 atoms): 219 to 520 s each on 16 vCPUs (AMD EPYC, Intel Xeon).", "melt and quench of the insulator on the channel with PET-MAD, 10 runs (284 atoms): 658 to 1,553 s each on 16 vCPUs (AMD EPYC, Intel Xeon).", "r²SCAN relaxation of the stack in our DFT code, 10 runs (284 atoms): 300 to 1,364 s each on 16 vCPUs (AMD EPYC, Intel Xeon)."]}